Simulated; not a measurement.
{"material": "amorphous SiO₂/largely crystalline HfO₂ with an oxide layer of 75% Ca and 25% Sn", "family": "dipole layers between amorphous silica and largely crystalline hafnia", "design": {"dopant": "Sn", "codopant": "Ca", "share": 75}, "added_cations_1e14_per_cm2": {"Ca": 5.44, "Sn": 1.81}, "method": "Learned potentials made this structure. NEP89 quenched the two films, and PET-MAD relaxed them, and then, with every mass set to 25 u, melted the middle of the stack at 5000 K, held it at 3200 K for 4.5 ps, cooled it to 1400 K in 9 ps and then to 100 K, and relaxed it. r²SCAN at 500 eV (PAW, Γ point, dipole correction) then relaxed it for up to 12 steps, towards 0.12 eV/Å. Atoms tagged 0 stayed where the potentials put them, and those tagged 2 moved as one body. The undoped stacks' and crystalline oxides' values were calculated beforehand in the DFT code, with the same PAW files. A threshold shift is the vacuum step of a blank, which is the same stack with a layer of HfO₂, less this stack's.", "check_against_measurements": "This method missed its check: for six elements, differences between mean shifts were 0.32 V off, where 0.25 was allowed and predicting no change gives 0.44. That supports a large change's direction, and not its size. The other quantities are unchecked. No measured shift was compared for Ca. No measured shift was compared for Sn.", "limits": "There is no silicon channel, gate metal or fixed charge, and the layer was put at the interface by hand. The potentials have no explicit long-range electrostatics. PET-MAD's energies favour large dipoles more than r²SCAN's do, so it probably exaggerates differences between layers. The slab's free faces can set its gap. The melt's height is fixed by an assumed volume for each oxide, which the added thickness mostly repeats.", "note": "This is one small glass. Its step scatters from glass to glass by 0.6 to 1.2 V, depending on the layer, so only the mean of many is a prediction. A state's shares are as the DFT code divides it among the atoms, and another division would give other shares.", "zero_of_the_shifts": "The blank only adds HfO₂ to HfO₂, which should shift nothing, yet its vacuum step lies 0.26 ± 0.05 V from that of the stack with no layer, for an unknown cause. So the zero of these shifts is unsure by about that much, and those from the blank were mostly more negative than the measured ones.", "threshold_shift_of_all_cells_V": {"mean": -0.666, "standard_error": 0.08, "cells": 123, "mean_from_the_stack_with_no_layer": -0.394}, "r2SCAN": {"vacuum_step_hafnia_less_silica_eV": 0.33, "slab_gap_eV": 2.368, "highest_filled_state_shares": {"O": 0.92, "Si": 0.0, "Hf": 0.0, "Sn": 0.0, "Ca": 0.07}, "lowest_empty_state_shares": {"O": 0.58, "Si": 0.03, "Hf": 0.03, "Sn": 0.31, "Ca": 0.04}, "threshold_shift_V": -1.938, "largest_force_left_eV_per_angstrom": 0.04, "dopants": {"Ca": {"effective_coordination_number": 4.41, "oxygen_bond_angstrom": 2.313, "share_of_its_oxygens_on_Si": 0.45, "share_of_its_oxygens_on_Hf": 0.41}, "Sn": {"effective_coordination_number": 4.87, "oxygen_bond_angstrom": 2.025, "share_of_its_oxygens_on_Si": 0.25, "share_of_its_oxygens_on_Hf": 0.5}}, "Si_O_Si_bridges": 45, "oxygens_on_one_Si": 6, "O_O_bonds": 0}, "structure_from_the_learned_potentials": {"cell_angstrom": [10.5, 10.5, 29.0], "elements": "O O O Si O Si O Si O O O Si Si O Si O Si O O Si O O O Si Si O O O Si Si O Si O Si O Si O Si O Si O O Si O Si O O O O Si O O O O O O O O O O Si O Si O Si O O O O O Si O Hf Hf O Hf O O O O O O Hf O Hf Hf O Hf O Hf O O O O O Hf Hf Hf O O Hf O Hf O O O O Hf Hf O O O Hf O O O Hf O O Hf O O O Hf O O O O O O Hf O Hf O O O Hf O O Hf O O Hf O Sn O Ca Ca O O O O O O Ca Ca Sn O Ca Ca O O", "tags": "111010011010001111101001000000111001010101100100101101010011110010001110222112122122121111221112111212121121212122121122212221212111212212121221111111111111111111", "positions_angstrom": [[2.658, 5.777, 10.111], [3.335, 0.494, 12.209], [4.801, 0.391, 10.101], [3.048, 6.274, 8.636], [6.313, 8.387, 12.711], [3.704, 4.766, 6.171], [3.866, 1.414, 7.682], [4.061, 0.389, 13.698], [0.204, 8.725, 12.951], [5.513, 8.206, 5.556], [5.799, 5.868, 10.054], [8.765, 9.824, 6.489], [5.03, 0.634, 8.498], [2.208, 0.648, 5.733], [3.624, 10.044, 10.936], [4.172, 9.218, 14.006], [5.648, 7.242, 9.176], [8.418, 9.246, 11.558], [8.36, 1.517, 10.063], [8.962, 6.721, 6.68], [4.547, 6.561, 13.234], [8.94, 5.704, 7.96], [10.147, 10.12, 5.645], [2.498, 4.749, 11.374], [7.987, 1.631, 8.476], [7.657, 6.452, 5.71], [0.04, 3.918, 9.117], [5.44, 9.821, 7.607], [5.764, 9.775, 6.0], [8.961, 4.293, 8.757], [3.189, 1.009, 14.845], [7.281, 8.18, 11.431], [0.732, 1.384, 9.478], [3.611, 1.467, 6.081], [2.461, 5.691, 5.568], [4.739, 8.129, 12.898], [8.666, 0.412, 7.679], [8.959, 1.774, 11.587], [1.766, 6.825, 7.815], [1.029, 10.292, 9.3], [6.324, 6.992, 7.754], [7.97, 4.388, 10.077], [4.918, 4.948, 13.104], [6.371, 1.542, 8.549], [6.106, 6.777, 6.148], [9.929, 0.615, 12.145], [8.414, 3.063, 7.827], [5.112, 5.533, 5.745], [2.515, 9.958, 9.825], [1.471, 6.856, 6.206], [6.42, 8.373, 10.046], [0.075, 9.41, 10.245], [4.819, 0.511, 5.405], [4.016, 4.274, 11.896], [8.879, 8.308, 7.085], [6.405, 4.691, 12.301], [3.632, 4.993, 7.792], [3.628, 3.132, 5.759], [1.642, 5.318, 12.555], [10.052, 2.96, 11.417], [10.007, 9.531, 11.79], [4.819, 4.13, 14.45], [1.202, 9.896, 6.151], [1.726, 8.403, 5.672], [7.058, 5.392, 10.974], [1.096, 9.805, 7.756], [4.09, 7.516, 8.835], [7.354, 10.024, 5.672], [7.914, 6.682, 11.407], [2.067, 3.306, 10.697], [0.624, 2.852, 10.192], [10.402, 6.494, 5.938], [4.174, 9.377, 23.161], [9.431, 9.372, 23.174], [5.321, 0.624, 23.595], [3.222, 9.418, 19.46], [1.769, 4.129, 19.886], [0.395, 2.372, 21.777], [8.137, 3.202, 15.227], [5.646, 5.876, 21.776], [5.317, 4.126, 23.591], [4.329, 7.664, 19.794], [4.17, 5.873, 23.161], [8.177, 2.372, 21.59], [5.879, 0.526, 17.971], [1.512, 0.624, 22.059], [9.539, 4.07, 19.564], [0.567, 7.564, 18.004], [4.317, 4.152, 19.854], [8.462, 5.857, 19.437], [0.398, 9.373, 21.778], [8.172, 5.875, 21.59], [1.824, 0.637, 19.934], [9.635, 2.248, 17.772], [4.528, 9.218, 17.746], [1.507, 7.622, 22.055], [5.686, 4.171, 18.394], [3.148, 2.428, 19.416], [7.025, 7.582, 19.926], [2.881, 0.628, 23.534], [0.512, 0.564, 18.258], [0.074, 7.618, 23.589], [3.119, 5.894, 19.467], [5.316, 7.624, 23.592], [5.481, 1.105, 13.335], [7.032, 0.576, 19.856], [8.135, 0.624, 23.552], [5.721, 7.612, 18.358], [4.171, 2.373, 23.163], [4.313, 0.704, 19.343], [2.92, 5.87, 21.572], [8.975, 6.989, 14.775], [1.508, 4.122, 22.056], [2.926, 9.384, 21.574], [1.799, 5.77, 17.925], [5.652, 9.377, 21.782], [8.34, 2.323, 19.462], [7.034, 4.163, 19.962], [2.877, 4.125, 23.53], [9.429, 2.369, 23.173], [0.392, 5.871, 21.773], [9.554, 7.57, 19.604], [8.132, 7.624, 23.547], [6.762, 4.124, 22.072], [0.074, 4.121, 23.591], [6.878, 2.436, 18.075], [2.924, 2.371, 21.573], [1.727, 2.363, 17.981], [2.878, 7.626, 23.524], [9.55, 0.603, 19.695], [8.458, 9.331, 19.438], [9.775, 5.838, 17.749], [9.426, 5.87, 23.172], [7.048, 9.284, 17.946], [8.131, 4.123, 23.546], [8.181, 9.381, 21.591], [0.524, 4.134, 18.122], [0.078, 0.621, 23.594], [1.842, 9.441, 18.021], [6.766, 0.625, 22.076], [0.614, 0.591, 16.148], [5.651, 2.374, 21.783], [6.761, 7.625, 22.073], [1.796, 7.599, 19.823], [7.042, 1.65, 14.548], [7.066, 5.846, 17.884], [5.65, 2.338, 11.433], [0.479, 6.682, 13.914], [7.671, 2.086, 12.503], [4.02, 8.581, 11.5], [0.495, 3.765, 15.971], [0.954, 7.856, 16.034], [4.318, 2.84, 17.676], [9.795, 9.333, 17.832], [9.528, 9.049, 15.35], [2.453, 9.558, 15.886], [9.848, 2.12, 15.73], [8.722, 0.639, 14.876], [3.104, 3.059, 15.777], [8.386, 5.389, 15.934], [4.572, 5.914, 17.95], [5.972, 0.861, 16.021]]}, "structure_after_r2SCAN": {"cell_angstrom": [10.5, 10.5, 29.0], "elements": "O O O Si O Si O Si O O O Si Si O Si O Si O O Si O O O Si Si O O O Si Si O Si O Si O Si O Si O Si O O Si O Si O O O O Si O O O O O O O O O O Si O Si O Si O O O O O Si O Hf Hf O Hf O O O O O O Hf O Hf Hf O Hf O Hf O O O O O Hf Hf Hf O O Hf O Hf O O O O Hf Hf O O O Hf O O O Hf O O Hf O O O Hf O O O O O O Hf O Hf O O O Hf O O Hf O O Hf O Sn O Ca Ca O O O O O O Ca Ca Sn O Ca Ca O O", "tags": "111010011010001111101001000000111001010101100100101101010011110010001110222112122122121111221112111212121121212122121122212221212111212212121221111111111111111111", "positions_angstrom": [[2.67, 5.764, 10.103], [3.291, 0.407, 12.182], [4.809, 0.381, 10.089], [3.048, 6.274, 8.636], [6.367, 8.294, 12.627], [3.704, 4.766, 6.171], [3.866, 1.414, 7.682], [4.122, 0.337, 13.623], [0.289, 8.669, 12.865], [5.513, 8.206, 5.556], [5.821, 5.916, 10.072], [8.765, 9.824, 6.489], [5.03, 0.634, 8.498], [2.208, 0.648, 5.733], [3.638, 10.01, 10.904], [4.248, 9.161, 13.903], [5.657, 7.272, 9.175], [8.46, 9.275, 11.557], [8.41, 1.508, 10.033], [8.962, 6.721, 6.68], [4.552, 6.514, 13.149], [8.94, 5.704, 7.96], [10.147, 10.12, 5.645], [2.588, 4.668, 11.314], [7.987, 1.631, 8.476], [7.657, 6.452, 5.71], [0.04, 3.918, 9.117], [5.44, 9.821, 7.607], [5.764, 9.775, 6.0], [8.961, 4.293, 8.757], [3.236, 0.924, 14.766], [7.356, 8.183, 11.36], [0.747, 1.374, 9.434], [3.611, 1.467, 6.081], [2.461, 5.691, 5.568], [4.788, 8.07, 12.807], [8.666, 0.412, 7.679], [9.037, 1.745, 11.548], [1.766, 6.825, 7.815], [1.049, 10.283, 9.291], [6.324, 6.992, 7.754], [7.956, 4.363, 10.057], [4.963, 4.915, 13.031], [6.371, 1.542, 8.549], [6.106, 6.777, 6.148], [10.041, 0.602, 12.075], [8.414, 3.063, 7.827], [5.112, 5.533, 5.745], [2.54, 9.938, 9.781], [1.471, 6.856, 6.206], [6.486, 8.412, 9.978], [0.086, 9.381, 10.194], [4.819, 0.511, 5.405], [4.13, 4.229, 11.77], [8.879, 8.308, 7.085], [6.482, 4.727, 12.282], [3.632, 4.993, 7.792], [3.628, 3.132, 5.759], [1.75, 5.151, 12.534], [10.116, 2.947, 11.392], [10.064, 9.509, 11.754], [4.856, 4.068, 14.346], [1.202, 9.896, 6.151], [1.726, 8.403, 5.672], [7.104, 5.42, 10.949], [1.096, 9.805, 7.756], [4.09, 7.516, 8.835], [7.354, 10.024, 5.672], [8.019, 6.699, 11.27], [2.141, 3.26, 10.585], [0.665, 2.838, 10.152], [10.402, 6.494, 5.938], [4.312, 9.07, 22.833], [9.568, 9.066, 22.845], [5.458, 0.317, 23.267], [3.342, 9.109, 19.135], [1.896, 3.838, 19.557], [0.532, 2.065, 21.449], [8.219, 2.978, 15.079], [5.784, 5.569, 21.448], [5.454, 3.82, 23.262], [4.458, 7.351, 19.476], [4.308, 5.567, 22.832], [8.314, 2.066, 21.262], [5.98, 0.182, 17.696], [1.649, 0.317, 21.731], [9.657, 3.779, 19.269], [0.682, 7.268, 17.721], [4.452, 3.857, 19.544], [8.573, 5.563, 19.123], [0.535, 9.067, 21.45], [8.309, 5.569, 21.262], [1.952, 0.339, 19.606], [9.743, 1.971, 17.485], [4.651, 8.915, 17.451], [1.644, 7.316, 21.727], [5.794, 3.869, 18.068], [3.269, 2.136, 19.092], [7.155, 7.283, 19.594], [3.018, 0.322, 23.206], [0.62, 0.278, 17.977], [0.211, 7.312, 23.26], [3.249, 5.589, 19.142], [5.454, 7.318, 23.264], [5.508, 1.055, 13.157], [7.15, 0.251, 19.528], [8.272, 0.318, 23.224], [5.836, 7.302, 18.038], [4.309, 2.067, 22.835], [4.428, 0.41, 19.026], [3.057, 5.564, 21.244], [8.97, 6.821, 14.489], [1.645, 3.815, 21.728], [3.063, 9.078, 21.245], [1.919, 5.462, 17.594], [5.789, 9.07, 21.454], [8.438, 2.031, 19.144], [7.163, 3.86, 19.62], [3.014, 3.819, 23.201], [9.566, 2.063, 22.845], [0.529, 5.564, 21.445], [9.684, 7.266, 19.296], [8.269, 7.318, 23.218], [6.9, 3.818, 21.744], [0.211, 3.814, 23.263], [6.966, 2.105, 17.761], [3.062, 2.065, 21.244], [1.825, 2.078, 17.669], [3.015, 7.319, 23.196], [9.662, 0.315, 19.394], [8.569, 9.03, 19.13], [9.882, 5.548, 17.437], [9.563, 5.564, 22.844], [7.184, 8.966, 17.604], [8.268, 3.817, 23.218], [8.318, 9.075, 21.262], [0.619, 3.846, 17.843], [0.215, 0.314, 23.265], [1.952, 9.152, 17.706], [6.904, 0.319, 21.748], [0.646, 0.293, 15.86], [5.788, 2.068, 21.454], [6.899, 7.318, 21.745], [1.932, 7.3, 19.49], [7.1, 1.464, 14.414], [7.174, 5.557, 17.565], [5.77, 2.356, 11.348], [0.503, 6.557, 13.74], [7.736, 2.039, 12.433], [4.077, 8.536, 11.407], [0.605, 3.488, 15.673], [1.007, 7.592, 15.752], [4.403, 2.579, 17.365], [9.913, 9.041, 17.555], [9.51, 8.833, 15.201], [2.427, 9.345, 15.562], [9.948, 1.863, 15.46], [8.759, 0.419, 14.637], [3.076, 2.993, 15.589], [8.449, 5.18, 15.644], [4.678, 5.612, 17.619], [6.006, 0.518, 15.73]]}, "run_times": ["melt and quench of 2 cells with the learned potential PET-MAD, 64 runs (162 atoms): 1,901 to 6,134 s each on 4 vCPUs (AMD EPYC, Intel Xeon).", "r²SCAN relaxation, 128 runs (162 atoms): 123 to 1,045 s each on 16 vCPUs (AMD EPYC, Intel Xeon).", "HSE06 single point, 4 runs (162 atoms): 644 to 1,051 s each on 16 vCPUs (Intel Xeon)."]}